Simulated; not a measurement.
{"formula": "Ti5Co6Ni", "space_group": "Immm", "property": "magnetic ground state among collinear orders", "method": {"name": "r²SCAN", "program": "dft", "known_error": "On metals of V to Ni other than oxides and halides in our tests, it told rightly whether a magnet has a net moment or is an antiferromagnet in 82 of 96, made strong magnets' net moments 14% too large on average, and gave moments to 13 of 22 that have no magnetic order. Its competing phases and elements may have used any of our builds. Put on one zero, their energies agreed within 0.13 meV per atom in nine of ten, but about one magnetic run in fifty ended in another state."}, "notes": ["The moments are spins alone, and a site's is that within a sphere whose radius is about 0.4 of its atom's shortest bond.", "A label such as Ti1 counts that element's sites, in the structure's order.", "The polarisation is averaged over about 0.1 eV.", "Moments that are too large can reverse the polarisation's sign, as they do in iron.", "r²SCAN puts the magnetic metals Cr, Fe and Co too low in energy beside many of their compounds, so one that has been made can seem unstable, most of all where that element is among its competing phases.", "In our tests r²SCAN made most magnetic metals' net moments too large, a few by over half. A weak moment can be several times too large, and even a large one may not be real."], "caution": "Some of these results are doubtful; see the notes after them.", "structure": {"cell": {"a": 4.141, "b": 5.94, "c": 12.487}, "sites": [["Ti", "2a", 0, 0, 0], ["Ti", "4i", 0, 0, 0.3454], ["Ti", "4j", 0.5, 0, 0.1703], ["Co", "4h", 0, 0.2647, 0.5], ["Co", "8l", 0, 0.2474, 0.1687], ["Ni", "2d", 0.5, 0, 0.5]], "relaxed_in": "r²SCAN", "starting_structure": "a calculated one from the Alexandria database"}, "values": {"magnetic_order": "ferromagnetic", "kind_of_order_is_decided_in_this_method": true, "net_moment_μB_per_formula_unit": 5.47, "magnetisation_T": 0.42, "site_moments_μB": {"Ti1": -0.3, "Ti2": -0.35, "Ti3": -0.32, "Co1": 1.31, "Co2": 1.33, "Ni": 0.76}, "spin_polarisation_at_fermi_level_percent": 25, "list_of_orders": [{"order": "Co opposed to Ni (spins opposed in all of the Co2–Ni pairs at 2.60 Å, all of the Co1–Ni pairs at 2.62 Å, none of the Co1–Co1 pairs at 2.73 Å, none of the Co2–Co2 pairs at 2.87 Å and none at 2.89 Å)", "energy_meV_per_magnetic_atom": 0}, {"order": "parallel spins", "energy_meV_per_magnetic_atom": 2.5}, {"order": "spins opposed in all of the Co2–Ni pairs at 2.60 Å, all of the Co1–Ni pairs at 2.62 Å, none of the Co1–Co1 pairs at 2.73 Å, all of the Co2–Co2 pairs at 2.87 Å and none at 2.89 Å (0.5 μB on Ni)", "energy_meV_per_magnetic_atom": 31}]}, "ground_state": {"method": "r²SCAN", "program": "dft", "energy_above_hull_meV_per_atom": 56}, "notes_on_the_results": {"notes": ["By their coarse meshes of k-points, the list's energies can be several meV off.", "The opposed moments on Ti are too small to count in the order's name, and over 0.5 μB they would make it ferrimagnetic.", "This is the lowest state found from 34 collinear starts. The list's distances and energies, per Co or Ni atom, are from rougher runs with fewer k-points, on the structure relaxed from parallel spins. With the two compared states relaxed and with the full k-points, the best other state lies 4.7 meV per Co or Ni atom higher. The list leaves out further states, from +42 up."]}}